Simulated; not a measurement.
{"formula": "NH4HF2", "space_group": "Pmna", "property": "effective masses", "method": {"name": "r²SCAN+rVV10 without spin–orbit coupling or phonons, as the bare bands' conductivity masses, averaged over each edge's carriers at 300 K", "program": "The DFT code and BoltzTraP2 26.3.1"}, "notes": ["A carrier's mass is the harmonic mean over directions.", "The distance to the next band is the least at one k-point, among the states within 0.1 eV of the edge.", "Coordinates of k are in the reciprocal axes of the conventional cell.", "The remaining notes are on the crystal's structure and ground state.", "In a crystal of molecules, the gap in r²SCAN+rVV10 was typically 35 to 45% narrower than by G₀W₀ in our tests."], "caution": "Some of these results are doubtful; see the notes after them.", "values": {"electron_mass_mₑ": 0.56, "electron_masses_by_direction_mₑ": {"along c": 0.55, "along a": 0.56, "along b": 0.58}, "electron_density_of_states_mass_mₑ": 0.56, "effective_density_of_conduction_states_at_300_K_per_cm3": 1e+19, "conduction_bottom_at": "Γ", "distance_to_the_next_conduction_band_eV": 2.14, "hole_mass_mₑ": 9.9, "hole_masses_by_direction_mₑ": {"along c": 8.6, "along a": 9.7, "along b": 12}, "hole_density_of_states_mass_mₑ": 12, "effective_density_of_valence_states_at_300_K_per_cm3": 1e+21, "valence_top_at": "zone-boundary point k = (0, 0.5, 0)", "distance_to_the_next_valence_band_eV": 0.0}, "structure": {"cell": {"a": 8.258, "b": 3.514, "c": 8.11}, "sites": [["N", "4g", 0.25, 0.4699, 0.25], ["H", "2a", 0, 0, 0], ["H", "2b", 0.5, 0, 0], ["H", "8i", 0.1578, 0.3608, 0.7059], ["H", "8i", 0.2067, 0.3005, 0.1562], ["F", "4e", 0.1376, 0, 0], ["F", "4h", 0, 0.0659, 0.6373]], "relaxed_in": "r²SCAN+rVV10", "starting_structure": "a measured one from the Crystallography Open Database"}, "ground_state": {"method": "r²SCAN+rVV10", "program": "dft", "energy_above_hull_meV_per_atom": 0, "magnetic_order": "none"}, "notes_on_the_results": {"notes": ["A check of the slopes at some points suggests that the interpolation makes the holes about 9% too heavy.", "The remaining notes are on the crystal's structure and ground state.", "Its volume ends 7% smaller than in the measured structure from which it began. The calculation leaves out thermal and zero-point expansion."], "on_the_method": {"known_error": "We have no test on crystals of molecules or on bands as narrow as its holes', whose masses depend strongly on the functional, and whose real carriers often hop as small polarons."}}, "run_times": {"this_property": ["r²SCAN+rVV10 single point with band energies, 5 runs (32 atoms, 40 k-points): from 4 s (bands at 50 k-points) to 11 s (bands at 320 k-points) on 16 vCPUs, summing to 44 s.", "BoltzTraP2, band interpolation and Boltzmann transport (32 atoms, 13 bands, 512 irreducible k-points): 7 s on 4 vCPUs (AMD EPYC).", "Together these used 12 vCPU-minutes."]}}